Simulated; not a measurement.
{"formula": "Mg4MnS5", "space_group": "C2/m", "property": "Bader charges", "method": {"name": "r²SCAN, with Bader's analysis of the density", "program": "our DFT code", "known_error": "In our tests on over 100 crystals, our DFT code's and VASP's mean charges of an element differed by 0.01 e in the median, and by about 0.3 e at most, in perchlorates, where our DFT code's match a calculation with all the electrons."}, "notes": ["Sites are numbered by element in the order of the structure's list, and are given only where an element's atoms differ by 0.05 e or more.", "A Bader charge is not an oxidation state: in a salt it's usually smaller, and in an alloy it also counts how the atoms share the space.", "Our own script averages the atoms' charges, and gives any maximum of the density on a bond between two like atoms of a non-metal or metalloid to those atoms.", "The remaining notes are on the crystal's structure and ground state.", "A non-collinear magnetic order, of which none was calculated, may be lower.", "r²SCAN can choose the wrong magnetic order, or give one to a crystal that really has none."], "caution": "The crystal's structure or ground state is in some doubt; see the notes after the results.", "values": {"mean_charges_e": {"Mg": 1.71, "Mn": 1.3, "S": -1.63}, "charges_of_unlike_sites_e": {"S1": -1.71, "S2": -1.64, "S3": -1.57}, "mean_basin_volumes_Å3": {"Mg": 5.6, "Mn": 11.4, "S": 28.4}}, "structure": {"cell": {"a": 12.201, "b": 3.679, "c": 9.012, "beta": 119.5}, "sites": [["Mg", "4i", 0.2004, 0, 0.7999], ["Mg", "4i", 0.4005, 0, 0.6008], ["Mn", "2a", 0, 0, 0], ["S", "2c", 0, 0, 0.5], ["S", "4i", 0.1999, 0, 0.3], ["S", "4i", 0.4, 0, 0.0999]], "relaxed_in": "r²SCAN", "starting_structure": "a calculated one from the Alexandria database"}, "ground_state": {"method": "r²SCAN", "program": "our DFT code", "energy_above_hull_meV_per_atom": 15, "magnetic_order": "antiferromagnetic"}, "notes_on_the_results": {"notes": ["The remaining notes are on the crystal's structure and ground state.", "Without a U, the gap in r²SCAN of a compound with moments on an open d shell can be several times too narrow."]}, "run_times": {"this_property": ["Our DFT code, r²SCAN single point with Bader charges (40 atoms, 72 k-points, spin-polarised): 1.7 min on 16 vCPUs (Intel Xeon)."]}}